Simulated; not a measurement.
{"formula": "BaPdPt2Ga4", "space_group": "R-3m", "property": "plasma frequency and Fermi velocity", "method": {"name": "r²SCAN", "program": "The DFT code and BoltzTraP2 26.3.1", "known_error": "In our tests on 28 metals, its plasma frequencies missed the measured ones by 13% in the median and were mostly too high, most of all in the magnets Fe and FeSn, at 1.7 and 2.6 times the measured."}, "notes": ["BoltzTraP2 interpolated the bands from 144 irreducible k-points. The sums over the Fermi surface are at 300 K, without spin–orbit coupling. The plasma frequency is Drude's, unscreened. All electrons are taken to have one mean free path λ, which isn't calculated. Correlations that make electrons heavier are left out."], "values": {"plasma_frequency_eV": 4.81, "rms_fermi_velocity_1e5_m_per_s": 8.32, "resistivity_times_mean_free_path_1e-16_ohm_m2": 18.8, "lowest_plasma_frequency_eV": 2.33, "highest_plasma_frequency_eV": 5.66, "resistivity_times_mean_free_path_along_best_axis_1e-16_ohm_m2": 13.9, "resistivity_times_mean_free_path_along_worst_axis_1e-16_ohm_m2": 63.4}, "structure": {"cell": {"a": 4.309, "c": 29.249}, "sites": [["Ba", "3a", 0, 0, 0], ["Pd", "3b", 0, 0, 0.5], ["Pt", "6c", 0, 0, 0.2256], ["Ga", "6c", 0, 0, 0.1331], ["Ga", "6c", 0, 0, 0.4097]], "relaxed_in": "r²SCAN", "starting_structure": "a calculated one from the Alexandria database"}, "ground_state": {"method": "r²SCAN", "program": "dft", "energy_above_hull_meV_per_atom": 86, "magnetic_order": "none"}, "notes_on_the_results": {"notes": ["The plasma frequency is 5.66 eV in the ab plane and 2.33 along c, with a root mean square of 4.81. On their own k-mesh, these sums have 0.25 states per eV and atom at the Fermi level.", "The resistivity times λ is 13.9 × 10⁻¹⁶ Ω m² in the ab plane and 63.4 along c, with a harmonic mean of 18.8."]}, "run_times": {"this_property": ["r²SCAN single point with band energies (8 atoms, 392 k-points, bands at 66 k-points): 21 s on 4 vCPUs (AMD EPYC).", "r²SCAN single point with band energies, 2 runs (8 atoms, 392 k-points): 10 s (bands at 144 k-points) and 17 s (bands at 320 k-points) on 16 vCPUs (AMD EPYC).", "BoltzTraP2, band interpolation and Boltzmann transport, 2 runs (8 atoms, 6 bands): 8 s (144 irreducible k-points) and 11 s (66 irreducible k-points) on 4 vCPUs (AMD EPYC).", "Together these used 9.9 vCPU-minutes."]}}